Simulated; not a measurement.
{"material": "amorphous SiO₂/largely crystalline HfO₂ with an oxide layer of Eu", "family": "dipole layers between amorphous silica and largely crystalline hafnia", "design": {"dopant": "Eu", "codopant": null, "share": 50}, "added_cations_1e14_per_cm2": {"Eu": 7.26}, "method": "Learned potentials made this structure. NEP89 quenched the two films, and PET-MAD relaxed them, and then, with every mass set to 25 u, melted the middle of the stack at 5000 K, held it at 3200 K for 4.5 ps, cooled it to 1400 K in 9 ps and then to 100 K, and relaxed it. r²SCAN in VASP at 420 eV (PAW, Γ point, dipole correction) then relaxed it for up to 12 steps, towards 0.12 eV/Å. Atoms tagged 0 stayed where the potentials put them, and those tagged 2 moved as one body. A threshold shift is the vacuum step of a blank, which is the same stack with a layer of HfO₂, less this stack's. The learned potential is poor for open 4f shells, so it melted Y in place of Eu, and only the DFT relaxation tells the two apart. There Eu is trivalent, with its 4f electrons held in the core, so their levels are left out of the gap. Our DFT code has no PAW file of Eu, Gd or Yb with 4f in the core, so VASP calculated these cells. The undoped ones are our DFT code's.", "check_against_measurements": "This method missed its check: for six elements, differences between mean shifts were 0.32 V off, where 0.25 was allowed and predicting no change gives 0.44. That supports a large change's direction, and not its size. The other quantities are unchecked. No measured shift was compared for Eu.", "limits": "There is no silicon channel, gate metal or fixed charge, and the layer was put at the interface by hand. The potentials have no explicit long-range electrostatics. PET-MAD's energies favour large dipoles more than r²SCAN's do, so it probably exaggerates differences between layers. The slab's free faces can set its gap. The melt's height is fixed by an assumed volume for each oxide, which the added thickness mostly repeats.", "note": "This is one small glass. Its step scatters from glass to glass by 0.6 to 1.2 V, depending on the layer, so only the mean of many is a prediction. A state's shares are of its weight inside VASP's PAW spheres, and another division would give other shares.", "zero_of_the_shifts": "The blank only adds HfO₂ to HfO₂, which should shift nothing, yet its vacuum step lies 0.26 ± 0.05 V from that of the stack with no layer, for an unknown cause. So the zero of these shifts is unsure by about that much, and those from the blank were mostly more negative than the measured ones.", "threshold_shift_of_all_cells_V": {"mean": -0.406, "standard_error": 0.071, "cells": 128, "mean_from_the_stack_with_no_layer": -0.141}, "r2SCAN": {"vacuum_step_hafnia_less_silica_eV": -1.188, "slab_gap_eV": 3.891, "highest_filled_state_shares": {"Si": 0.0, "O": 0.89, "Hf": 0.05, "Eu": 0.07}, "lowest_empty_state_shares": {"Si": 0.0, "O": 0.14, "Hf": 0.85, "Eu": 0.01}, "threshold_shift_V": -0.678, "largest_force_left_eV_per_angstrom": 0.104, "dopants": {"Eu": {"effective_coordination_number": 5.43, "oxygen_bond_angstrom": 2.315, "share_of_its_oxygens_on_Si": 0.37, "share_of_its_oxygens_on_Hf": 0.67}}, "Si_O_Si_bridges": 42, "oxygens_on_one_Si": 12, "O_O_bonds": 0}, "structure_from_the_learned_potentials": {"cell_angstrom": [10.5, 10.5, 29.0], "elements": "Si O O O O Si O Si O O O O O O O O Si O O O O Si Si O Si Si Si Si O O O O O O O O O Si O O O Si Si O O O Si O Si Si Si Si O O Si O O O O O O O Si Si O O Si Si O Si O O O O O O O Hf O O O O O O Hf Hf Hf Hf Hf Hf Hf O O Hf Hf Hf Hf Hf Hf Hf Hf Hf Hf O O O O O Hf O O O Hf O O Hf O O O O O O O O O O O O O Hf O O Hf O O O O O Hf O O O O O O O Eu O Eu O O O Eu O Eu O Eu O O O Eu Eu O Eu", "tags": "00000110011001011111111110001000100000011011111001110100100101001111111022111212111212111222212111111221221221112122111222122212221122221112211211111111111111111111", "positions_angstrom": [[9.438, 1.567, 7.18], [3.667, 6.087, 7.339], [10.252, 8.343, 5.559], [7.912, 2.169, 7.333], [0.241, 3.894, 8.461], [0.571, 8.93, 11.785], [8.886, 1.838, 12.822], [0.986, 3.529, 7.088], [6.335, 0.138, 7.094], [6.57, 2.692, 11.448], [5.944, 6.882, 12.117], [3.45, 8.221, 8.863], [4.907, 9.695, 5.202], [1.828, 2.549, 10.093], [9.073, 8.654, 8.059], [5.607, 5.609, 14.65], [0.929, 7.082, 14.327], [9.728, 9.726, 12.382], [0.766, 5.05, 10.6], [4.172, 9.507, 13.246], [2.815, 1.266, 12.987], [6.461, 6.672, 10.603], [9.082, 0.626, 11.755], [0.947, 7.777, 12.846], [10.027, 4.848, 9.534], [6.342, 1.71, 7.45], [2.511, 9.424, 8.272], [1.383, 8.343, 5.763], [0.779, 2.335, 14.603], [2.467, 2.821, 7.21], [5.47, 8.047, 7.143], [5.261, 2.635, 6.633], [5.921, 2.756, 15.304], [9.355, 0.16, 6.399], [1.267, 4.969, 6.414], [10.402, 2.577, 6.324], [9.43, 6.233, 8.799], [3.481, 10.419, 5.614], [10.253, 1.352, 8.574], [1.828, 10.496, 9.272], [5.404, 6.791, 9.394], [2.72, 5.62, 6.093], [5.456, 9.898, 14.166], [8.962, 3.91, 10.39], [6.008, 1.667, 9.087], [6.768, 5.094, 10.412], [1.908, 3.921, 11.014], [7.583, 8.795, 5.814], [6.082, 9.27, 6.279], [6.19, 1.27, 10.666], [3.445, 0.01, 12.161], [9.196, 7.749, 9.41], [2.229, 6.995, 5.329], [1.331, 3.443, 12.511], [9.071, 9.065, 6.47], [2.196, 9.582, 5.044], [2.28, 8.264, 20.353], [1.453, 8.596, 7.369], [3.56, 4.339, 5.426], [7.813, 7.606, 10.291], [3.37, 10.364, 7.255], [10.448, 8.292, 10.369], [4.518, 7.212, 8.152], [3.714, 2.834, 6.113], [10.436, 1.045, 10.965], [7.908, 4.532, 12.771], [2.104, 2.542, 13.691], [7.554, 4.011, 11.263], [4.709, 0.571, 11.167], [0.892, 1.26, 9.698], [7.648, 0.444, 10.91], [3.457, 1.497, 5.183], [0.269, 9.744, 21.929], [3.774, 1.971, 22.138], [0.384, 5.517, 17.85], [8.642, 0.513, 19.76], [5.914, 0.584, 20.098], [7.272, 0.498, 23.518], [5.752, 3.276, 20.343], [7.268, 9.744, 21.931], [7.877, 6.305, 16.171], [1.831, 0.432, 20.003], [0.168, 0.483, 17.965], [5.52, 6.905, 23.949], [10.499, 4.445, 19.557], [3.772, 0.497, 23.517], [6.913, 10.114, 16.527], [7.226, 9.455, 19.83], [1.984, 9.092, 17.119], [2.021, 8.336, 22.414], [9.021, 3.089, 22.434], [9.019, 4.463, 23.903], [2.022, 1.648, 23.953], [7.383, 1.986, 14.253], [5.521, 8.335, 22.414], [3.908, 0.108, 19.977], [0.006, 9.907, 19.716], [7.141, 5.019, 19.957], [1.651, 1.872, 18.515], [3.741, 7.411, 19.338], [3.975, 4.053, 19.455], [7.27, 5.755, 23.528], [3.77, 5.755, 23.528], [5.446, 8.468, 20.28], [9.02, 6.904, 23.949], [5.519, 9.709, 23.881], [2.772, 5.612, 19.171], [2.018, 4.463, 23.902], [5.522, 3.087, 22.434], [6.491, 8.75, 14.713], [5.339, 5.822, 19.609], [7.54, 8.811, 17.894], [0.27, 5.754, 23.527], [8.665, 3.318, 15.28], [3.769, 4.495, 21.949], [0.272, 0.498, 23.517], [2.424, 0.534, 16.787], [2.101, 3.151, 17.024], [3.76, 9.426, 18.462], [0.27, 4.496, 21.947], [5.52, 4.463, 23.902], [7.271, 4.497, 21.948], [10.332, 2.927, 18.341], [0.271, 1.973, 22.138], [9.024, 9.708, 23.882], [2.019, 6.904, 23.947], [8.872, 5.883, 19.495], [3.771, 7.219, 22.132], [0.27, 7.218, 22.13], [9.021, 8.334, 22.414], [8.79, 3.352, 20.364], [2.258, 6.121, 14.519], [2.023, 3.087, 22.434], [9.022, 1.647, 23.956], [7.27, 7.218, 22.131], [7.273, 1.973, 22.139], [6.752, 1.135, 17.724], [3.114, 7.4, 17.334], [7.283, 2.026, 19.463], [5.524, 1.648, 23.956], [2.022, 9.71, 23.882], [1.872, 3.342, 20.098], [8.995, 8.533, 20.298], [3.766, 9.743, 21.929], [6.318, 0.523, 13.401], [0.451, 8.516, 18.303], [7.275, 6.745, 14.052], [5.068, 0.03, 15.654], [2.366, 5.346, 16.869], [2.069, 9.707, 11.664], [3.322, 4.55, 11.342], [0.965, 8.179, 15.556], [9.896, 4.039, 13.611], [7.258, 3.82, 18.358], [3.98, 5.348, 13.302], [8.285, 0.626, 15.501], [10.021, 1.91, 16.348], [10.101, 6.12, 14.305], [3.27, 3.399, 14.404], [3.781, 1.922, 18.88], [6.52, 4.553, 16.401], [4.037, 2.107, 16.406], [4.468, 4.199, 17.459], [9.32, 7.041, 17.658]]}, "structure_after_r2SCAN": {"cell_angstrom": [10.5, 10.5, 29.0], "elements": "Si O O O O Si O Si O O O O O O O O Si O O O O Si Si O Si Si Si Si O O O O O O O O O Si O O O Si Si O O O Si O Si Si Si Si O O Si O O O O O O O Si Si O O Si Si O Si O O O O O O O Hf O O O O O O Hf Hf Hf Hf Hf Hf Hf O O Hf Hf Hf Hf Hf Hf Hf Hf Hf Hf O O O O O Hf O O O Hf O O Hf O O O O O O O O O O O O O Hf O O Hf O O O O O Hf O O O O O O O Eu O Eu O O O Eu O Eu O Eu O O O Eu Eu O Eu", "tags": "00000110011001011111111110001000100000011011111001110100100101001111111022111212111212111222212111111221221221112122111222122212221122221112211211111111111111111111", "positions_angstrom": [[9.438, 1.567, 7.18], [3.667, 6.087, 7.339], [10.252, 8.343, 5.559], [7.912, 2.169, 7.333], [0.241, 3.894, 8.461], [0.587, 8.871, 11.727], [8.82, 1.74, 12.725], [0.986, 3.529, 7.088], [6.335, 0.138, 7.094], [6.585, 2.621, 11.348], [5.916, 6.745, 12.054], [3.45, 8.221, 8.863], [4.907, 9.695, 5.202], [1.879, 2.539, 9.988], [9.073, 8.654, 8.059], [5.532, 5.419, 14.55], [0.764, 6.902, 14.19], [9.753, 9.69, 12.301], [0.826, 5.045, 10.568], [4.257, 9.278, 12.996], [3.024, 1.171, 12.894], [6.466, 6.601, 10.553], [9.098, 0.564, 11.647], [0.923, 7.688, 12.764], [10.052, 4.856, 9.538], [6.342, 1.71, 7.45], [2.511, 9.424, 8.272], [1.383, 8.343, 5.763], [0.85, 2.058, 14.312], [2.467, 2.821, 7.21], [5.47, 8.047, 7.143], [5.261, 2.635, 6.633], [5.916, 2.448, 15.172], [9.355, 0.16, 6.399], [1.267, 4.969, 6.414], [10.402, 2.577, 6.324], [9.43, 6.233, 8.799], [3.481, 10.419, 5.614], [10.253, 1.352, 8.574], [1.829, 10.486, 9.265], [5.398, 6.743, 9.367], [2.72, 5.62, 6.093], [5.554, 9.638, 13.912], [9.036, 3.891, 10.436], [5.99, 1.664, 9.048], [6.845, 5.045, 10.294], [2.006, 3.913, 10.888], [7.583, 8.795, 5.814], [6.082, 9.27, 6.279], [6.218, 1.195, 10.592], [3.515, -0.118, 12.028], [9.18, 7.739, 9.396], [2.229, 6.995, 5.329], [1.522, 3.39, 12.391], [9.071, 9.065, 6.47], [2.196, 9.582, 5.044], [2.121, 7.658, 20.205], [1.453, 8.596, 7.369], [3.56, 4.339, 5.426], [7.795, 7.582, 10.267], [3.37, 10.364, 7.255], [10.454, 8.265, 10.312], [4.518, 7.212, 8.152], [3.714, 2.834, 6.113], [10.483, 1.07, 10.96], [7.866, 4.442, 12.704], [2.227, 2.423, 13.556], [7.548, 3.94, 11.195], [4.757, 0.452, 11.028], [0.914, 1.264, 9.671], [7.701, 0.386, 10.75], [3.457, 1.497, 5.183], [0.12, 9.119, 21.748], [3.625, 1.345, 21.956], [0.224, 4.907, 17.757], [8.484, -0.06, 19.486], [5.782, 0.019, 19.924], [7.123, -0.127, 23.337], [5.613, 2.702, 20.174], [7.119, 9.119, 21.75], [7.778, 5.935, 16.135], [1.696, -0.12, 19.906], [0.212, -0.145, 17.768], [5.371, 6.28, 23.768], [10.349, 3.831, 19.439], [3.623, -0.129, 23.335], [6.856, 9.693, 16.349], [7.049, 8.891, 19.668], [1.805, 8.693, 17.048], [1.871, 7.71, 22.232], [8.872, 2.463, 22.252], [8.87, 3.837, 23.721], [1.873, 1.023, 23.772], [7.438, 1.69, 14.264], [5.372, 7.71, 22.232], [3.775, -0.412, 19.869], [-0.154, 9.382, 19.581], [6.992, 4.416, 19.822], [1.571, 1.314, 18.412], [3.57, 6.876, 19.173], [3.812, 3.54, 19.369], [7.121, 5.129, 23.347], [3.621, 5.13, 23.346], [5.304, 7.886, 20.113], [8.871, 6.279, 23.767], [5.37, 9.084, 23.699], [2.631, 5.079, 19.046], [1.869, 3.837, 23.721], [5.373, 2.462, 22.253], [6.59, 8.51, 14.5], [5.22, 5.264, 19.432], [7.335, 8.366, 17.728], [0.121, 5.129, 23.345], [8.777, 2.987, 15.131], [3.62, 3.87, 21.767], [0.122, -0.127, 23.335], [2.391, 0.048, 16.626], [1.883, 2.562, 16.866], [3.594, 8.925, 18.362], [0.12, 3.871, 21.766], [5.371, 3.838, 23.721], [7.122, 3.872, 21.766], [10.227, 2.275, 18.282], [0.122, 1.348, 21.957], [8.874, 9.082, 23.7], [1.87, 6.279, 23.766], [8.75, 5.257, 19.492], [3.622, 6.593, 21.95], [0.121, 6.593, 21.949], [8.872, 7.708, 22.232], [8.621, 2.725, 20.203], [2.014, 5.857, 14.37], [1.874, 2.462, 22.252], [8.873, 1.022, 23.774], [7.121, 6.592, 21.949], [7.124, 1.347, 21.958], [6.433, 0.689, 17.516], [2.88, 6.922, 17.218], [7.12, 1.471, 19.24], [5.374, 1.022, 23.774], [1.873, 9.084, 23.701], [1.754, 2.79, 19.977], [8.832, 7.963, 20.101], [3.617, 9.118, 21.747], [6.421, 0.294, 13.205], [0.326, 7.979, 18.26], [7.395, 6.442, 13.977], [5.074, -0.324, 15.399], [2.227, 4.804, 16.659], [2.078, 9.639, 11.606], [3.432, 4.546, 11.118], [0.799, 7.948, 15.444], [9.931, 3.815, 13.403], [7.126, 3.28, 18.201], [3.927, 5.383, 13.157], [8.266, 0.284, 15.462], [10.188, 1.503, 16.122], [9.885, 6.026, 14.076], [3.256, 3.316, 14.412], [3.648, 1.408, 18.784], [6.281, 4.283, 16.331], [4.035, 1.604, 16.324], [4.254, 3.711, 17.367], [9.185, 6.544, 17.727]]}, "run_times": ["melt and quench of 2 cells with the learned potential PET-MAD, 64 runs (164 atoms): 2,331 to 5,099 s each on 4 vCPUs (AMD EPYC, Intel Xeon).", "r²SCAN relaxation in VASP, 128 runs (164 atoms): 930 to 4,250 s each on 16 vCPUs (AMD EPYC, Intel Xeon).", "HSE06 single point in VASP, 4 runs (164 atoms): 1,273 to 1,551 s each on 16 vCPUs (AMD EPYC)."]}